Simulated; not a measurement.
{"formula": "HfCoSn", "space_group": "F-43m", "property": "magnetocrystalline anisotropy and orbital moments", "method": {"name": "r²SCAN with spin–orbit coupling, in the projected form, by second variation, summed by tetrahedra", "program": "dft", "known_error": "On 20 ferromagnetic metals in our tests, given their measured structures and orders, it had the measured easy direction for 16 and the anisotropy constant within a factor of two for 10, but another order can reverse its sign. r²SCAN has no unique form for spins that can tilt. On 60 random magnets with small cells, in the DFT code but with smearing, older PAW data and coarser k-meshes, the spin–orbit part in its multicollinear form, which we trust less, differed from the projected form's by a median of 21%, and had the other sign for 6. In the projected form, second variation came within 10% of self-consistent runs for 56 of the 58 of those that had both."}, "notes": ["With so heavy an element, second variation can be a third off a self-consistent result.", "The anisotropy is for 0 K, and includes the dipolar energy. We haven't tested the orbital moments against measurements.", "The remaining notes are on the crystal's structure and ground state.", "r²SCAN puts the magnetic metals Cr, Fe and Co too low in energy beside many of their compounds, so one that has been made can seem unstable, most of all where that element is among its competing phases.", "r²SCAN can give a metal moments that are too large, or that the real one lacks, and can choose the wrong order."], "caution": "The crystal's structure or ground state is in some doubt; see the notes after the results.", "values": {"anisotropy_constant_MJ_per_m3": -0.84, "anisotropy_energy_meV_per_magnetic_atom": -0.3, "easy_plane_at_right_angles_to": "c", "direction_is_clear_of_the_k_point_error": true, "orbital_moments_μB": {"spins along c": {"Co": 0.073}, "spins along a": {"Co": 0.075}}}, "structure": {"cell": {"a": 6.109}, "sites": [["Hf", "4a", 0, 0, 0], ["Co", "4c", 0.25, 0.25, 0.25], ["Sn", "4b", 0.5, 0.5, 0.5]], "relaxed_in": "r²SCAN", "starting_structure": "a calculated one from the Alexandria database"}, "ground_state": {"method": "r²SCAN", "program": "dft", "energy_above_hull_meV_per_atom": 38, "magnetic_order": "antiferromagnetic"}, "notes_on_the_results": {"notes": ["In the calculated order, spins are opposed in 2/3 of the Co–Co pairs at 4.32 Å and in none at 6.11 Å. The real crystal's pattern can be another.", "Spin–orbit coupling is added to the collinear state by second variation. In r²SCAN the spin moments within atomic spheres are Co ±1.05 μB.", "The spins lie in the plane at right angles to c. Along c they cost 0.300 meV per magnetic atom more, so K = −0.84 MJ/m³, to within about 0.20 from the k-points and how they are summed. The order has less symmetry than the crystal, and this is for the domain whose spins are reversed by the shortest step along [011] and kept by that along [110].", "In meV per magnetic atom, the energy along a less that along c is made of −0.157 from spin–orbit coupling in second variation with smearing, −0.141 from removing the smearing and −0.002 from the dipolar fields between the atoms (without a sample's shape). Half the change in each element's spin–orbit energy is Hf +0.048, Co −0.145, Sn −0.048. That splits what two elements cause together equally between them, and would add up to the first part if second order were exact. The shares leave out what removing the smearing adds, so they are at best a rough guide to which element causes the anisotropy.", "Orbital moments are means over a site's atoms, projected on orthogonalised (Löwdin) atomic orbitals, in second variation, and positive where parallel to the atom's spin.", "The dipolar part is summed over the spin density of the run without spin–orbit coupling. It leaves out each atom's field on itself, taking an atom to be all the points that lie nearest to it. With touching spheres as the atoms, it would be −0.001 meV per magnetic atom, in place of −0.002.", "In its projected form, r²SCAN sees the spin density only along the direction that is being tested, so a tilt of the spins away from that direction has no exchange field.", "The finest k-mesh has 11,664 points. The directions' energies are summed on it by tetrahedra, which have no smearing but converge more slowly with the k-mesh. The density, the spin and orbital moments and the elements' shares have a Gaussian smearing of 0.1 eV. The PAW data and the cutoff, of 561 eV, are the defaults of the DFT code.", "The remaining notes are on the crystal's structure and ground state.", "Another structure of this formula, one from the Materials Project in space group P-62m, lies 24 meV per atom below the crystal.", "In its magnetic order, a distortion strains the crystal by up to 0.2%, which is averaged out in the structure that is given."]}, "run_times": {"this_property": ["r²SCAN single point (6 atoms, 432 k-points, spin-polarised): 39 s on 4 vCPUs (Intel Xeon).", "NumPy and SciPy, dipolar sum over the spin density: 4 s on 4 vCPUs (Intel Xeon).", "r²SCAN single point with force-theorem magnetic anisotropy, continued from the converged state, 2 runs (6 atoms, 432 k-points, spin-polarised): 4.3 min (3,456-point k-mesh for the non-self-consistent bands) and 9.3 min (11,664-point k-mesh for the non-self-consistent bands) on 4 vCPUs (Intel Xeon).", "Together these used 57 vCPU-minutes."]}}